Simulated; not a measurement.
{"formula": "CuInSeS", "space_group": "Cc", "property": "point defect", "of": {"defect": "S vacancy"}, "method": {"name": "HSE06 supercell at one k-point, with the atoms held where r²SCAN left them after a search in PBEsol, and corrected for its size", "program": "VASP 6.6.1, with our DFT code for the band gap and the permittivities, and pydefect 0.10.1 for the correction", "known_error": "Seven anion vacancies' levels were 0.5 eV from measured ones on average."}, "notes": ["The remaining notes are on the crystal's structure and ground state.", "r²SCAN puts Cu's and Ag's filled d levels too high, so such a compound's gap is typically 0.6 to 1.1 eV too narrow, and can close."], "caution": "Some of these results are doubtful; see the notes after them.", "values": {"host_band_gap_eV": 1.0, "stable_charges": [0], "transition_levels": []}, "structure": {"cell": {"a": 8.006, "b": 8.007, "c": 6.958, "beta": 125.06}, "sites": [["Cu", "4a", 0, 0.1088, 0], ["In", "4a", 0.0193, 0.3709, 0.4992], ["Se", "4a", 0.3713, 0.1419, 0.2489], ["S", "4a", 0.401, 0.3873, 0.7497]], "relaxed_in": "r²SCAN", "starting_structure": "a calculated one from the Open Quantum Materials Database"}, "ground_state": {"method": "r²SCAN", "program": "our DFT code", "energy_above_hull_meV_per_atom": 2, "magnetic_order": "none"}, "notes_on_the_results": {"notes": ["Charges from +2 to −2 were calculated, in a supercell of 48 atoms whose images lie 10.6 Å apart. There, at one mean-value k-point, away from Γ, VASP relaxed twelve defect structures with PBEsol, and then, with r²SCAN, the best at each charge that the defect held. A relaxation stops, often at its first step in the second functional, once it is predicted to gain under 4 meV more in the first or 8 meV in the second, and that gain is counted. One that runs out of steps may have up to 50 meV left. The size correction (after Kumagai and Oba) uses a static permittivity of 11.5 to 12.0 by axis, from our DFT code's perturbation theory with r²SCAN. That functional gives this crystal a direct gap of only 0.25 eV, so the permittivity is a rough one, from a coarse k-mesh that avoids the points of high symmetry.", "VASP then ran HSE06 on two of the defect's structures and on the perfect cell, with the atoms held. Those are the states that were stable in r²SCAN or might become so, and the hybrid hasn't tested any other charge. The valence-band top is the perfect cell's highest level, moved by r²SCAN's step from its k-point to the true top, and the gap of 1.0 eV is HSE06's by our DFT code.", "The defect is neutral at every Fermi level, with no level found in the gap. No positive state was found to be stable in the gap. No negative state was found to be stable in the gap (though the crossing (0/−1) lies only 0.48 eV inside the conduction band).", "Counting from the valence-band top, the study from r²SCAN's energies, in the same gap, has no level in the gap.", "At a charge of 0, its 2 nearest Cu (at first 2.29 Å away) move about 0.7 Å outwards, and its 2 nearest In (at first 2.51 Å away) move about 0.45 Å inwards."]}, "run_times": {"this_property": ["Our DFT code, r²SCAN single point (8 atoms, 60 k-points): 11 s on 4 vCPUs (AMD EPYC).", "Our DFT code, HSE06 single point with band energies (8 atoms, 75 k-points, bands at 1 k-point): 77 s on 16 vCPUs (AMD EPYC).", "Our DFT code, r²SCAN single point with band energies (8 atoms, 5×5×5 k-mesh, bands at 4 k-points): 16 s on 4 vCPUs (AMD EPYC).", "Our DFT code, r²SCAN DFPT permittivity and Born charges with their ground state (8 atoms, 48 k-points): 2.9 min on 16 vCPUs (AMD EPYC).", "Our DFT code, r²SCAN DFPT Γ-point phonons with their ground state (8 atoms, 48 k-points): 13 min on 16 vCPUs (AMD EPYC).", "pydefect, finite-size charge corrections, 12 runs: 2 to 3 s each on 4 vCPUs, summing to 26 s.", "Its runs, timed or not, include those on the perfect crystal, and the semilocal search for the defect's structures."]}}